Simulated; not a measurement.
{"formula": "V2Ni9Rh", "space_group": "P4/mmm", "property": "electric field gradients and quadrupole couplings", "method": {"name": "r²SCAN", "program": "our DFT code", "known_error": "In our tests on 74 crystals, none a known magnet or with a U, 83 quadrupole couplings lay typically 10% from the measured ones, but small ones can be far off, and in four salts with nearly degenerate d orbitals Fe's Mössbauer splittings were mostly 1.6 to 3 times too large."}, "notes": ["The gradients are for atoms at rest. Vzz is the tensor's principal value of largest size. A coupling is the size of eQVzz/h, for the isotope's tabulated quadrupole moment Q (Stone, IAEA, INDC(NDS)-0833, 2021). A site's number counts its element's sites in the structure's order.", "The gradient at Ni1, Ni2, Ni3 and Ni4 is less sure than the known error says. In our repeats of gradients over 0.3 × 10²¹ V/m² that passed our other checks, our DFT code's and VASP's sizes differed by over a quarter at 17 of 48 sites of Ni and 12 of 44 of Ir, against 4% of all others.", "The gradients are those of the magnetic state, whose order, uneven filling of the orbitals or slight distortion can give a site a gradient or an asymmetry that the structure's symmetry forbids. Where it makes a site's atoms differ, the largest is given. An NQR line leaves out the hyperfine field of that order, which would split it."], "caution": "Some of these results are doubtful; see the notes after them.", "values": {"sites": {"V": {"Vzz_1e21_V_per_m2": -0.28, "asymmetry": 0.09, "Vzz_axis": "along c", "isotope": "51V", "quadrupole_coupling_size_MHz": 0.35, "highest_NQR_line_MHz": 0.075}, "Ni1": {"Vzz_1e21_V_per_m2": 0.24, "asymmetry": 0.25, "isotope": "61Ni", "quadrupole_coupling_size_MHz": 0.928, "highest_NQR_line_MHz": 0.469}, "Ni2": {"Vzz_1e21_V_per_m2": -2.73, "asymmetry": 0.01, "isotope": "61Ni", "quadrupole_coupling_size_MHz": 10.7, "highest_NQR_line_MHz": 5.35}, "Ni3": {"Vzz_1e21_V_per_m2": -3.39, "asymmetry": 0.01, "isotope": "61Ni", "quadrupole_coupling_size_MHz": 13.3, "highest_NQR_line_MHz": 6.64}, "Ni4": {"Vzz_1e21_V_per_m2": -1.71, "asymmetry": 0.21, "isotope": "61Ni", "quadrupole_coupling_size_MHz": 6.7, "highest_NQR_line_MHz": 3.37}, "Rh": {"Vzz_1e21_V_per_m2": -3.21, "asymmetry": 0.07}}}, "structure": {"cell": {"a": 3.547, "c": 10.536}, "sites": [["V", "2g", 0, 0, 0.3297], ["Ni", "1c", 0.5, 0.5, 0], ["Ni", "2e", 0, 0.5, 0.5], ["Ni", "2h", 0.5, 0.5, 0.3375], ["Ni", "4i", 0, 0.5, 0.1758], ["Rh", "1a", 0, 0, 0]], "relaxed_in": "r²SCAN", "starting_structure": "a calculated one from the Alexandria database"}, "ground_state": {"method": "r²SCAN", "program": "our DFT code", "energy_above_hull_meV_per_atom": 76, "magnetic_order": "antiferromagnetic", "kind_of_order_is_decided_in_this_method": false}, "notes_on_the_results": {"notes": ["By Löwdin's projections, V's d orbitals hold 3.96 electrons, and dxy + dx²−y² − (dxz + dyz)/2 − dz² is −0.05, with z along the axis of Vzz. These counts move charge from anions to cations, so they compare only between sites with like neighbours, and to about 0.03 electron. A positive imbalance makes Vzz more positive, but uneven p orbitals, which aren't counted, often outweigh it.", "At Ni1, Ni2, Ni3, Ni4 and Rh, a coarser mesh of k-points may change the gradient by up to a quarter, or by 0.04 × 10²¹ V/m² where it is small.", "The remaining notes are on the crystal's structure and ground state.", "The magnetic order is undecided, since the lowest states are too close to rank with confidence. DFT often gives a metal weak moments that the real one lacks, so this one's may not be real."]}, "run_times": {"this_property": ["Our DFT code, r²SCAN single point with electric field gradients, 2 runs (24 atoms, spin-polarised): 2.4 min (336 k-points) and 9.2 min (702 k-points) on 16 vCPUs (Intel Xeon).", "Our DFT code, r²SCAN single point (24 atoms, 400 k-points, spin-polarised): 4.5 min on 16 vCPUs (Intel Xeon).", "Together these used 4.3 vCPU-hours."]}}